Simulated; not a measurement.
{"formula": "PtAuGa4", "space_group": "P4/mmm", "property": "orbital make-up of the electronic states", "method": {"name": "r²SCAN, with Löwdin's projections of the states", "program": "our DFT code", "known_error": "In our tests on 61 crystals, our DFT code and VASP agreed within 0.05 eV on a centre and 1 point on a share nine times in ten, but another choice of orbitals often changes a share by 10 to 60% of itself, and typically moves a centre by 0.1 eV, or by 0.3 for an early metal's d and 0.7 for a metal's p."}, "notes": ["Our DFT code projects the states on free atoms' orbitals, made orthogonal by Löwdin's method, and our own script averages over energy, so counts and shares are approximate.", "A shell's centre is the mean energy of the middle 80% of its filled states, over all its element's atoms, and its marks are the means around their 10% and 90% points. Its count includes its share of the bonds, so a formally empty shell has one too.", "Energies are from the Fermi level, and states are counted down to −12 eV, or −17 for Ga 4s and Ga 4p. A shell may have gaps between its marks, so its centre is a mean and needn't be a level. Weight in a distant band can pull a mark far out, and the centre too.", "Densities of states are of both spins, and are converged to about 5%, except beside narrow peaks and in dips. Those at the Fermi level are averaged over about 0.1 eV, so beside a steep edge they take in its tail.", "The rest of the states lies in shells that aren't named, such as most elements' outer s, or in no orbital, as between the atoms. Most metals' empty p shells aren't projected on, so their neighbours' counts and shares take in part of that weight.", "These states are calculated without spin–orbit coupling, which would split Au 5d and Pt 5d."], "values": {"filled_shells": {"Pt 5d": {"electrons_per_atom": 8.9, "centre_eV": -4.1, "lower_mark_eV": -6.1, "upper_mark_eV": -2.3}, "Au 5d": {"electrons_per_atom": 9.5, "centre_eV": -5.69, "lower_mark_eV": -7.1, "upper_mark_eV": -4.2}, "Ga 4s": {"electrons_per_atom": 1.2, "centre_eV": -6.6, "lower_mark_eV": -9.8, "upper_mark_eV": -1.5}, "Ga 4p": {"electrons_per_atom": 2.0, "centre_eV": -3.98, "lower_mark_eV": -8.5, "upper_mark_eV": -0.6}}, "states_at_the_fermi_level_per_eV_per_atom": 0.35, "mean_states_per_eV_per_atom_in_ranges_from_the_fermi_level": {"−1.5 to 0 eV": 0.38, "−0.3 to 0 eV": 0.35, "0 to 0.3 eV": 0.35, "0 to 1.5 eV": 0.27}, "shares_at_the_fermi_level_percent": {"Ga 4p": 59, "Ga 4s": 20, "Pt 5d": 10, "Au 5d": 4, "the rest": 6}, "states_at_the_fermi_level_per_eV_per_atom_of_its_element": {"Pt 5d": 0.21, "Au 5d": 0.093, "Ga 4s": 0.11, "Ga 4p": 0.31}}, "structure": {"cell": {"a": 4.229, "c": 6.063}, "sites": [["Pt", "1a", 0, 0, 0], ["Au", "1d", 0.5, 0.5, 0.5], ["Ga", "4i", 0, 0.5, 0.2392]], "relaxed_in": "r²SCAN", "starting_structure": "a calculated one from the Alexandria database"}, "ground_state": {"method": "r²SCAN", "program": "our DFT code", "energy_above_hull_meV_per_atom": 0, "magnetic_order": "none"}, "notes_on_the_results": {"notes": ["Within 1.5 eV of the Fermi level the density of states, per eV and atom and averaged over about 0.1 eV, is highest (0.43) at −1.25 eV. Within 1.5 eV of the Fermi level it is lowest (0.21) at +1.00 eV."]}, "run_times": {"this_property": ["Our DFT code, r²SCAN single point with density of states (6 atoms, 486 k-points, 2,816-point k-mesh for the density of states): 30 s on 4 vCPUs (AMD EPYC)."]}}